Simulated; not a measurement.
{"title": "On InF₃(01-12), one In atom takes 3 H in exchange for the surface's halide", "sort": "ligand exchange", "process": "A model of a step in thermal atomic layer etching. Materials and reagents are varied systematically, so this pair needn't be a known or workable etch.", "surface": "InF₃(01-12). The reacting atom is one of the top In atoms, chosen for its low coordination. It starts with 6 F as neighbours, of which no F is terminal.", "notation": "Each energy is that of its equation's right side less the left, so it's negative where energy is released. What isn't in square brackets is a gas.", "series": [{"series": "On fluorides and fluorinated surfaces, a metal atom takes 3 H in exchange for the surface's halide", "what_changes": "the surface", "here": "InF₃(01-12)"}, {"series": "On InF₃(01-12), one In atom takes 3 of an anionic ligand in exchange for the surface's halide", "what_changes": "the ligand", "here": "H"}, {"series": "On InF₃(01-12), one In atom takes one H after another", "what_changes": "their number", "here": 3}, {"series": "On fluorides and fluorinated surfaces, a metal atom takes as many H as its valence", "what_changes": "the surface", "here": "InF₃(01-12)"}], "method": {"slab": "The slab was cut from the crystal, at r²SCAN+rVV10's lattice, as a stoichiometric and nonpolar one whose ending the learned potential PET-MAD chose. Both its sides were relaxed in r²SCAN+rVV10 before its lowest atoms were held. As it relaxed, the face rebuilt itself, so that its top octahedra share edges in pairs, and none has a terminal F. For this record DFT relaxed all but the 24 held atoms of the slab's 96 (In₂₄F₇₂), in a periodic cell of 11.46 by 11.74 Å at 61° (1.17 nm²) that is 30 Å high.", "dft": "Plane-wave PAW DFT in our DFT code, with a cutoff of 570 eV (around which the plane waves fade out), the Γ point alone, Gaussian smearing of 0.02 eV and a dipole correction. Each gas is one molecule in a box, at the same cutoff. Structures were converged on r²SCAN+rVV10's own forces, to 0.03 eV/Å unless a doubt says otherwise, by our optimiser, in which a learned potential only chooses the next point. Each energy is then a single point with a search for lower electronic states, magnetic ones included. The values in HSE06-D3(BJ), rev-vdW-DF2, RPBE and ωB97M-V are such single points on r²SCAN+rVV10's structures, and not those methods' own minima or saddles. RPBE has no dispersion term, so can put a state that dispersion binds, as it does a large adsorbed molecule, far too high.", "search": "Each changed surface was searched with the potential PET-MAD-S 1.6, learned from r²SCAN without spin, with D3(BJ) added, in 432 to 480 relaxations from random starts, short hot dynamics, ligands placed anew and hops of anions. Only forms in which every ligand is whole and bonded to the reacting atom, and no other metal atom has moved by over 1.6 Å, were counted. Those counts include a deeper search, from new starts and with more moves of anions, for the surface with 2 H on its In atom and 2 F fewer, the surface with 3 H on its In atom and 3 F fewer and the surface without its In atom and 3 F. The vacancy was also searched without the limit on moves, which found nothing over 0.1 eV below the given form. More starts were then made from these states' forms and their relatives' (with other ligands, or more or fewer, on this slab or a like one), and most were first relaxed and ranked with a second learned potential. Such a start led DFT to the given form of [the surface without its In atom and 3 F]. This record's counts and times leave out that ranking, and the starts that weren't kept. Molecules' shapes and spins were searched with the learned potential OrbMol-v2. DFT relaxed the lowest one or few of each, and its own lowest is given. A lower form may exist.", "crystal": "The bulk crystal is InF₃ in the space group R-3c, relaxed in r²SCAN+rVV10, with a 5×5×5 mesh of k-points."}, "known_errors": ["This sort missed our check against the temperatures at which chlorosilanes and TiCl₄ begin to etch fluoride powders, which tests only an order. Over 17 cases, the energy of an atom's whole removal from one flat face in r²SCAN+rVV10 put 28 of 38 like pairs (74%) in the measured order, where the mark was 75% and chance gives 50%. Those cases rest on seven slabs, and no other ligand or sort of surface was tested.", "A search with twice the effort and another seed led DFT to a form of one of the changed surfaces over 0.1 eV lower in 11 of 46 repeated cases (by up to 1.33 eV). Those repeats were made without any deeper search. On halides, slabs with 1.5 to 2.1 times the atoms changed 12 cases' energies by 0.076 eV on average (2.1% of their mean size), and by at most 0.22. VASP, on the same structures and where it found the same total moments, changed 26 cases' energies by 0.035 eV on average (1.3% of their mean size), and by at most 0.18. A finer k-mesh changed 24 cases' energies by 0.007 eV on average (0.2% of their mean size), and by at most 0.08.", "With two or more ligands on the atom, one search alone can miss a far lower form. ", "Molecules and crystals passed our check of the changes between like cases, against measured or tabulated enthalpies, which include the vibrations that these energies lack. r²SCAN+rVV10's mean errors, with their shares of the enthalpies' mean size, were 0.17 eV (5%) for 19 sublimations of halides, 0.10 eV (9%) for 13 gaseous dimers and adducts, 0.31 eV (33%) for 9 gas reactions that each exchange two to four F for Cl (half of it from InF₃ alone) and 0.33 eV (35%) for 4 reactions that form gaseous acetylacetonates. In the first two groups its values mostly lie above the enthalpies. On r²SCAN+rVV10's structures the four shares were 4, 8, 50 and 52% in HSE06-D3(BJ); 11, 10, 39 and 46% in rev-vdW-DF2; 43, 42, 41 and 53% in RPBE; 4, 5, 35 and 24% in ωB97M-V.", "Energies are electronic ones, extrapolated to no smearing, with no zero-point, thermal or entropy terms and no spin–orbit coupling. They hold for this slab and coverage, and the slab's size wasn't varied for this case.", "These are differences between minima. No barrier was calculated, nor any decomposition of the ligands, and each gas is the one written molecule, though some would condense or form larger ones."], "values": [{"quantity": "energy to take up the last ligand from its acid", "definition": "[the surface with 2 H on its In atom and 2 F fewer] + H₂ → [the surface with 3 H on its In atom and 3 F fewer] + HF", "eV": {"r²SCAN+rVV10": 1.17, "HSE06-D3(BJ)": 0.9, "rev-vdW-DF2": 0.93, "RPBE": 0.73, "ωB97M-V": 1.11}, "agreement": "The 4 methods with dispersion agree on the sign, and span 0.27 eV, or 23% of r²SCAN+rVV10's value. RPBE, without dispersion, has the same sign as r²SCAN+rVV10."}, {"quantity": "energy for the atom to leave with its ligands", "definition": "[the surface with 3 H on its In atom and 3 F fewer] → [the surface without its In atom and 3 F] + InH₃", "eV": {"r²SCAN+rVV10": 2.68, "HSE06-D3(BJ)": 2.55, "rev-vdW-DF2": 2.35, "RPBE": 1.42, "ωB97M-V": 2.45}, "agreement": "The 4 methods with dispersion agree on the sign, and span 0.33 eV, or 12% of r²SCAN+rVV10's value. RPBE, without dispersion, has the same sign as r²SCAN+rVV10."}, {"quantity": "energy for the atom to leave as its plain halide", "definition": "[the starting surface] → [the surface without its In atom and 3 F] + InF₃", "eV": {"r²SCAN+rVV10": 4.86, "HSE06-D3(BJ)": 4.41, "rev-vdW-DF2": 3.85, "RPBE": 2.49, "ωB97M-V": 4.68}, "agreement": "The 4 methods with dispersion agree on the sign, and span 1.01 eV, or 21% of r²SCAN+rVV10's value. RPBE, without dispersion, has the same sign as r²SCAN+rVV10."}, {"quantity": "energy of the whole removal from this site", "definition": "[the starting surface] + 3 H₂ → [the surface without its In atom and 3 F] + InH₃ + 3 HF", "eV": {"r²SCAN+rVV10": 6.18, "HSE06-D3(BJ)": 5.2, "rev-vdW-DF2": 5.1, "RPBE": 3.64, "ωB97M-V": 5.65}, "agreement": "The 4 methods with dispersion agree on the sign, and span 1.08 eV, or 17% of r²SCAN+rVV10's value. RPBE, without dispersion, has the same sign as r²SCAN+rVV10."}, {"quantity": "energy of the whole removal from the bulk crystal", "definition": "[one In atom's share of the bulk crystal] + 3 H₂ → InH₃ + 3 HF", "eV": {"r²SCAN+rVV10": 4.99, "HSE06-D3(BJ)": 4.12, "rev-vdW-DF2": 4.19, "RPBE": 3.1, "ωB97M-V": 4.48}, "agreement": "The 4 methods with dispersion agree on the sign, and span 0.87 eV, or 17% of r²SCAN+rVV10's value. RPBE, without dispersion, has the same sign as r²SCAN+rVV10."}, {"quantity": "dimerisation energy of the product", "definition": "2 InH₃ → (InH₃)₂", "eV": {"r²SCAN+rVV10": -1.21, "HSE06-D3(BJ)": -1.11, "rev-vdW-DF2": -1.04, "RPBE": -0.81, "ωB97M-V": -1.03}, "agreement": "The 4 methods with dispersion agree on the sign, and span 0.18 eV, or 15% of r²SCAN+rVV10's value. RPBE, without dispersion, has the same sign as r²SCAN+rVV10."}, {"quantity": "energy to take up the last ligand from another reagent", "definition": "[the surface with 2 H on its In atom and 2 F fewer] + SiH₄ → [the surface with 3 H on its In atom and 3 F fewer] + SiH₃F", "eV": {"r²SCAN+rVV10": 0.02, "HSE06-D3(BJ)": -0.1, "rev-vdW-DF2": -0.17, "RPBE": -0.25, "ωB97M-V": 0.0}, "agreement": "The 4 methods with dispersion lie on both sides of zero, and span 0.19 eV."}, {"quantity": "energy of the whole removal from this site by that reagent", "definition": "[the starting surface] + 3 SiH₄ → [the surface without its In atom and 3 F] + InH₃ + 3 SiH₃F", "eV": {"r²SCAN+rVV10": 2.71, "HSE06-D3(BJ)": 2.21, "rev-vdW-DF2": 1.8, "RPBE": 0.73, "ωB97M-V": 2.34}, "agreement": "The 4 methods with dispersion agree on the sign, and span 0.91 eV, or 34% of r²SCAN+rVV10's value. RPBE, without dispersion, has the same sign as r²SCAN+rVV10."}], "notes": ["In the search for the surface with 2 H on its In atom and 2 F fewer, the learned potential met a form 1.79 eV below its own lowest, in which a ligand broke up or bonded to another atom than a metal's, and which DFT didn't calculate. That form was passed over, so the state may be metastable.", "With 2 H, a ligand is mainly bonded to a neighbouring In atom.", "In the search for the surface with 3 H on its In atom and 3 F fewer, the learned potential met a form 1.79 eV below its own lowest, in which a ligand broke up or bonded to another atom than a metal's, and which DFT didn't calculate. That form was passed over, so the state may be metastable.", "With 3 H, a ligand is mainly bonded to a neighbouring In atom."], "states": {"about": "All of these are r²SCAN+rVV10's, unless a key names another method. An atom's number is its place in the cell, and a bonded neighbour is any atom within about 1.3 times the sum of the covalent radii. A slab's gap and edges are those of the whole thin slab at its k-points, surface states and underside included, so they aren't the material's own. Where a molecule has no bound empty level, its LUMO is a state of its box. The dipole is the whole cell's, and is positive where its positive end is on top. Numbers differ from state to state. Positions are those of the reacting atom, its ligands and their bonded neighbours, or of the atoms around a vacancy, with the vacuum along +z.", "each": [{"state": "the starting surface", "formula": "In₂₄F₇₂", "bonded_neighbours_Å": {"In22": "F41 2.08, F42 2.08, F74 2.09, F86 2.09, F88 2.10, F91 2.13"}, "bonds_that_tie_it_to_the_surface_Å": {"In22": [2.08, 2.08, 2.09, 2.09, 2.1, 2.13]}, "bader_charges_e": {"In22": 2.23}, "gap_eV": {"r²SCAN+rVV10": 4.75, "HSE06-D3(BJ)": 6.19}, "band_edges_from_the_vacuum_eV": {"r²SCAN+rVV10": {"highest_filled": -9.62, "lowest_empty": -4.87}, "HSE06-D3(BJ)": {"highest_filled": -10.73, "lowest_empty": -4.55}}, "dipole_e_Å": -0.01, "positions_Å": "In22 2.01 -0.08 14.93; F41 0.46 1.10 15.64; F42 1.37 0.62 13.08; F74 3.32 1.38 15.64; F86 3.42 -1.03 13.72; F88 0.45 -1.48 14.90; F91 3.22 -1.28 16.20"}, {"state": "the surface with 2 H on its In atom and 2 F fewer", "formula": "In₂₄H₂F₇₀", "other_starts_relaxed_by_dft_lie_higher_by_eV": [0.2, 0.34], "bonded_neighbours_Å": {"In22": "H96 1.70, F85 2.09, F41 2.09, F87 2.16, F73 2.19"}, "bonds_that_tie_it_to_the_surface_Å": {"In22": [2.09, 2.09, 2.16, 2.19]}, "ligands'_bonds_to_metal_atoms_Å": ["H: H95–In22 2.23, H95–In24 1.71", "H: H96–In22 1.70"], "rise_from_its_starting_place_Å": 0.32, "bader_charges_e": {"In22": 1.82, "H95": -0.33, "H96": -0.29, "sum over the ligands": -0.62}, "gap_eV": {"r²SCAN+rVV10": 3.25, "HSE06-D3(BJ)": 4.13}, "dipole_e_Å": -0.03}, {"state": "the surface with 3 H on its In atom and 3 F fewer", "formula": "In₂₄H₃F₆₉", "other_starts_relaxed_by_dft_lie_higher_by_eV": [0.32], "bonded_neighbours_Å": {"In22": "H96 1.70, H94 1.91, F41 2.09, F86 2.16, F73 2.18"}, "bonds_that_tie_it_to_the_surface_Å": {"In22": [2.09, 2.16, 2.18]}, "ligands'_bonds_to_metal_atoms_Å": ["H: H94–In21 1.79, H94–In22 1.91", "H: H95–In22 2.29, H95–In24 1.71", "H: H96–In22 1.70"], "rise_from_its_starting_place_Å": 0.36, "bader_charges_e": {"In22": 1.7, "H94": -0.42, "H95": -0.33, "H96": -0.28, "sum over the ligands": -1.02}, "gap_eV": {"r²SCAN+rVV10": 3.23, "HSE06-D3(BJ)": 4.09}, "band_edges_from_the_vacuum_eV": {"r²SCAN+rVV10": {"highest_filled": -7.9, "lowest_empty": -4.67}, "HSE06-D3(BJ)": {"highest_filled": -8.43, "lowest_empty": -4.34}}, "dipole_e_Å": 0.04, "positions_Å": "In21 -0.94 2.58 14.92; In22 1.61 0.05 15.29; In24 4.39 -2.56 14.74; F41 1.63 0.45 13.24; F73 3.22 1.50 15.58; F86 0.18 -1.41 14.60; H94 0.11 1.23 15.45; H95 3.52 -1.08 14.75; H96 1.81 -0.62 16.84"}, {"state": "H₂", "formula": "H₂", "bonded_neighbours_Å": {"H1": "H2 0.74"}, "bader_charges_e": {"H1": 0.0, "H2": 0.0}}, {"state": "HF", "formula": "HF", "bonded_neighbours_Å": {"H1": "F2 0.92"}, "bader_charges_e": {"H1": 0.72, "F2": -0.72}}, {"state": "the surface without its In atom and 3 F", "formula": "In₂₃F₆₉", "other_starts_relaxed_by_dft_lie_higher_by_eV": [0.22, 0.49, 0.71, 0.75], "bonded_neighbours_Å": {"F41": "In21 2.05, In8 2.10", "In21": "F40 1.93, F34 2.05, F41 2.05, F81 2.09, F69 2.09", "F40": "In21 1.93", "F84": "In9 2.07, In23 2.17", "F72": "In20 2.10, In17 2.14", "In23": "F59 2.07, F75 2.09, F68 2.10, F87 2.10, F74 2.15, F84 2.17", "F87": "In23 2.10, In9 2.14", "In9": "F84 2.07, F77 2.09, F82 2.10, F88 2.10, F43 2.10, F87 2.14"}, "gap_eV": {"r²SCAN+rVV10": 3.93, "HSE06-D3(BJ)": 5.39}, "dipole_e_Å": -0.36, "positions_Å": "In9 -5.19 -0.58 14.92; In21 -0.12 1.24 14.42; In23 -7.16 -3.26 14.96; F40 -0.06 1.31 16.34; F41 1.30 0.51 13.12; F72 3.00 3.24 15.85; F84 -6.94 -1.30 14.07; F87 -6.02 -2.05 16.24"}, {"state": "InH₃", "formula": "InH₃", "bonded_neighbours_Å": {"In1": "H2 1.72, H4 1.72, H3 1.72"}, "bader_charges_e": {"In1": 1.08, "H2": -0.36, "H3": -0.36, "H4": -0.36}, "homo_lumo_gap_eV": {"r²SCAN+rVV10": 4.96, "HSE06-D3(BJ)": 5.52}, "positions_Å": "In1 8.03 7.74 8.16; H2 8.08 6.93 6.64; H3 6.91 7.23 9.37; H4 9.09 9.07 8.47"}, {"state": "InF₃", "formula": "InF₃", "bonded_neighbours_Å": {"In1": "F4 1.92, F3 1.92, F2 1.92"}, "bader_charges_e": {"In1": 2.05, "F4": -0.68}}, {"state": "(InH₃)₂", "formula": "In₂H₆", "bonded_neighbours_Å": {"In1": "H2 1.70, H4 1.70, H3 1.94, H7 1.94", "In5": "H6 1.70, H8 1.70, H7 1.94, H3 1.94"}, "bader_charges_e": {"In1": 1.1, "In5": 1.1, "H8": -0.32}}, {"state": "SiH₄", "formula": "SiH₄", "bonded_neighbours_Å": {"Si1": "H2 1.48, H4 1.48, H3 1.48, H5 1.48"}, "bader_charges_e": {"Si1": 2.77, "H5": -0.69}}, {"state": "SiH₃F", "formula": "SiH₃F", "bonded_neighbours_Å": {"Si1": "H3 1.48, H2 1.48, H4 1.48, F5 1.60"}, "bader_charges_e": {"Si1": 2.96, "H4": -0.7, "F5": -0.87}}]}, "run_times": ["r²SCAN+rVV10 relaxation in our DFT code, with the learned potential PET-MAD choosing the steps, 16 runs (92 to 96 atoms): 27 to 118 s each on 16 vCPUs (AMD EPYC, AMD EPYC 9755, Intel Xeon).", "r²SCAN+rVV10 single point in our DFT code, with a search for lower electronic states, 16 runs (92 to 96 atoms): 34 to 152 s each on 16 vCPUs (AMD EPYC, AMD EPYC 9755, Intel Xeon).", "search for low forms with the learned potential PET-MAD and D3(BJ), 9 runs (92 to 96 atoms): 698 to 2,979 s each on 16 vCPUs (AMD EPYC, Intel Xeon).", "search for low forms with the learned potential PET-MAD and D3(BJ) (96 atoms): 1,426 s on 32 vCPUs (AMD EPYC).", "rev-vdW-DF2 single point in our DFT code, with a search for lower electronic states, 5 runs (92 to 96 atoms): 29 to 110 s each on 16 vCPUs (AMD EPYC, AMD EPYC 9755).", "RPBE single point in our DFT code, with a search for lower electronic states, 5 runs (92 to 96 atoms): 19 to 54 s each on 16 vCPUs (AMD EPYC, AMD EPYC 9755, Intel Xeon).", "HSE06-D3(BJ) single point in our DFT code, with a search for lower electronic states, 2 runs (92 to 96 atoms): 15 s each on one H200.", "ωB97M-V single point in our DFT code, with a search for lower electronic states, 2 runs (92 to 96 atoms): 20 to 52 s each on one H200.", "HSE06-D3(BJ) single point in our DFT code, with a search for lower electronic states, 2 runs (96 atoms): 193 to 272 s each on 16 vCPUs (Intel Xeon).", "ωB97M-V single point in our DFT code, with a search for lower electronic states, 2 runs (96 atoms): 820 to 1,465 s each on 16 vCPUs (Intel Xeon).", "search for a molecule's low forms with the learned potential OrbMol-v2, 7 runs (2 to 7 atoms): 10 to 22 s each on 8 vCPUs (AMD EPYC).", "r²SCAN+rVV10 relaxation of a molecule in our DFT code, with the learned potential OrbMol-v2 choosing the steps, 7 runs (2 to 8 atoms): 10 to 57 s each on 16 vCPUs (AMD EPYC, Intel Xeon).", "r²SCAN+rVV10 single point of a molecule in our DFT code, with a search for lower electronic states, 7 runs (2 to 8 atoms): 28 to 143 s each on 8 vCPUs (AMD EPYC, Intel Xeon).", "rev-vdW-DF2 single point of a molecule in our DFT code, with a search for lower electronic states, 7 runs (2 to 8 atoms): 16 to 39 s each on 8 vCPUs (AMD EPYC).", "RPBE single point of a molecule in our DFT code, with a search for lower electronic states, 7 runs (2 to 8 atoms): 8 to 12 s each on 8 vCPUs (AMD EPYC).", "HSE06-D3(BJ) single point of a molecule in our DFT code, with a search for lower electronic states, 7 runs (2 to 8 atoms): 19 to 52 s each on 8 vCPUs (AMD EPYC).", "ωB97M-V single point of a molecule in our DFT code, with a search for lower electronic states, 6 runs (2 to 5 atoms): 58 to 215 s each on 8 vCPUs (AMD EPYC).", "HSE06-D3(BJ) single point in our DFT code, with a search for lower electronic states (92 atoms): 12 s on one H100.", "ωB97M-V single point in our DFT code, with a search for lower electronic states (92 atoms): 25 s on one H100.", "a run of our DFT code that needed more memory (8 atoms): 75 s on 8 vCPUs (AMD EPYC).", "ωB97M-V single point of a molecule in our DFT code, with a search for lower electronic states (8 atoms): 21 s on one H200.", "r²SCAN+rVV10 single point of the bulk crystal in our DFT code, with a search for lower electronic states (8 atoms): 4 s on 16 vCPUs (AMD EPYC).", "rev-vdW-DF2 single point of the bulk crystal in our DFT code, with a search for lower electronic states (8 atoms): 5 s on 16 vCPUs (AMD EPYC).", "RPBE single point of the bulk crystal in our DFT code, with a search for lower electronic states (8 atoms): 4 s on 16 vCPUs (AMD EPYC).", "HSE06-D3(BJ) single point of the bulk crystal in our DFT code, with a search for lower electronic states (8 atoms): 83 s on 16 vCPUs (AMD EPYC).", "ωB97M-V single point of the bulk crystal in our DFT code, with a search for lower electronic states (8 atoms): 22 s on one H200."]}